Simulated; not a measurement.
{"formula": "ZrMn3", "space_group": "P1", "property": "Bader charges", "method": {"name": "r²SCAN, with Bader's analysis of the density", "program": "our DFT code", "known_error": "In our tests on over 100 crystals, our DFT code's and VASP's mean charges of an element differed by 0.01 e in the median, and by about 0.3 e at most, in perchlorates, where our DFT code's match a calculation with all the electrons."}, "notes": ["Sites are numbered by element in the order of the structure's list, and are given only where an element's atoms differ by 0.05 e or more.", "A Bader charge is not an oxidation state: in a salt it's usually smaller, and in an alloy it also counts how the atoms share the space.", "Our own script averages the atoms' charges, and gives any maximum of the density on a bond between two like atoms of a non-metal or metalloid to those atoms.", "Electrons between the atoms, as in an electride, count as an atom's unless the density has a maximum there.", "The remaining notes are on the crystal's structure and ground state.", "A non-collinear magnetic order, of which none was calculated, may be lower.", "r²SCAN can give a metal moments that are too large, or that the real one lacks, and can choose the wrong order.", "r²SCAN's large moments on Mn made several metals' volumes over 5% too large in our tests."], "structure": {"cell": {"a": 5.15, "b": 5.162, "c": 8.348, "alpha": 88.87, "beta": 89.97, "gamma": 60.14}, "sites": [["Zr", "1a", 0, 0, 0], ["Zr", "1a", 0.0169, 0.9814, 0.3792], ["Zr", "1a", 0.6584, 0.6847, 0.8592], ["Mn", "1a", 0.0053, 0.4875, 0.1821], ["Mn", "1a", 0.1571, 0.1829, 0.6818], ["Mn", "1a", 0.1802, 0.654, 0.6893], ["Mn", "1a", 0.3455, 0.3236, 0.9424], ["Mn", "1a", 0.3473, 0.3276, 0.4302], ["Mn", "1a", 0.5078, 0.9812, 0.1889], ["Mn", "1a", 0.5202, 0.4992, 0.1843], ["Mn", "1a", 0.6842, 0.663, 0.492], ["Mn", "1a", 0.694, 0.155, 0.6812]], "relaxed_in": "r²SCAN", "starting_structure": "a calculated one from the Alexandria database"}, "values": {"mean_charges_e": {"Zr": 1.24, "Mn": -0.41}, "charges_of_unlike_sites_e": {"Mn1": -0.46, "Mn2": -0.45, "Mn3": -0.49, "Mn4": -0.57, "Mn5": -0.37, "Mn6": -0.51, "Mn7": -0.48, "Mn8": 0.12, "Mn9": -0.51}, "mean_basin_volumes_Å3": {"Zr": 15.7, "Mn": 16.2}}, "ground_state": {"method": "r²SCAN", "program": "our DFT code", "energy_above_hull_meV_per_atom": 47, "magnetic_order": "antiferromagnetic"}, "notes_on_the_results": {"notes": ["The remaining notes are on the crystal's structure and ground state.", "The crystal's relaxation began in space group P3m1 with 12 atoms in the primitive cell, and didn't keep that symmetry."]}, "run_times": {"this_property": ["Our DFT code, r²SCAN single point with Bader charges (24 atoms, 240 k-points, spin-polarised): 6.3 min on 16 vCPUs (Intel Xeon)."]}}